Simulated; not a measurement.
{"formula": "C38H18O12S2", "space_group": "P-1", "property": "relaxed structure and formation energy", "method": {"name": "r²SCAN+rVV10", "program": "dft", "known_error": "On molecular and organic crystals with hydrogen in our tests, none with a Hubbard U, it put 14 formation energies 0.1 eV per atom below their measured enthalpies, and made volumes 5% too small, on average. Its competing phases and elements may have used any of our builds. Put on one zero, their energies agreed within 0.13 meV per atom in nine of ten, but about one magnetic run in fifty ended in another state."}, "notes": ["The hull is built from a list of measured and predicted phases of these elements, in the same method. Most of those were relaxed by a learned potential and then loosely by DFT, which in a few left the potential's cell as it was.", "The formation energy leaves out zero-point energy, which matters with so much hydrogen.", "The cohesive energy is relative to free atoms, and not to free molecules.", "An organic compound can lie far above the hull and still keep, since its bonds change only over high barriers.", "The groups are judged by their atoms' distances, and leave out bonds to metals.", "A label such as C1 counts that element's sites, in the structure's order.", "The formation energy is relative to graphite, H₂ molecules, O₂ molecules and orthorhombic S₈.", "Our list of phases has no other structure of this formula, so none was compared."], "caution": "Some of these results are doubtful; see the notes after them.", "values": {"formation_energy_eV_per_atom": -0.244, "energy_above_hull_meV_per_atom": 256, "cohesive_energy_eV_per_atom": 5.61, "band_gap_eV": 1.83, "gap_is_direct": false, "least_direct_gap_eV": 1.87, "density_g_per_cm3": 1.81, "volume_Å3_per_atom": 9.55, "magnetic_order": "none", "covalent_groups_of_non_metals_per_formula_unit": {"C19H9O3": 2, "S2O6": 1}, "dimensions_of_bonding": 0, "is_polar": false, "nearest_neighbours_Å": {"C–H": 1.08, "C–O": 1.36, "C–C": 1.38, "O–S": 1.46}, "neighbours": {"C1, C5, C7, C8, C13 and C15": "1 O at 1.36 to 1.37 Å and 2 C at 1.38 to 1.41 Å", "C2, C10, C11, C12, C14, C16, C17, C18 and C19": "1 H at 1.08 to 1.09 Å and 2 C at 1.38 to 1.40 Å (C–C–C 118 to 124°)", "C3, C4, C6 and C9": "3 C at 1.39 to 1.41 Å", "H1, H2, H3, H4, H5, H6, H7, H8 and H9": "1 C at 1.08 to 1.09 Å", "O1, O2 and O4": "2 C at 1.36 to 1.37 Å (121° apart)", "O3, O5 and O6": "1 S at 1.46 Å", "S": "3 O at 1.46 Å and 1 S at 2.19 Å"}, "lowest_mixture_of_other_formulas": [{"formula": "C", "share_of_atoms": 0.521}, {"formula": "H2O", "space_group": "R-3", "share_of_atoms": 0.386, "formation_energy_eV_per_atom": -1.067, "structure_is_from": "the Materials Project"}, {"formula": "CO2", "space_group": "Pa-3", "share_of_atoms": 0.064, "formation_energy_eV_per_atom": -1.384, "structure_is_from": "the Materials Project"}, {"formula": "S", "share_of_atoms": 0.029}], "energy_above_that_mixture_meV_per_atom": 256}, "structure": {"cell": {"a": 8.315, "b": 8.831, "c": 10.167, "alpha": 97.93, "beta": 103.3, "gamma": 108.96}, "sites": [["C", "2i", 0.0158, 0.3518, 0.3164], ["C", "2i", 0.053, 0.2185, 0.3513], ["C", "2i", 0.0578, 0.3799, 0.7525], ["C", "2i", 0.0748, 0.5811, 0.2067], ["C", "2i", 0.0977, 0.246, 0.7901], ["C", "2i", 0.1118, 0.4462, 0.2397], ["C", "2i", 0.1206, 0.8038, 0.0886], ["C", "2i", 0.1528, 0.4775, 0.6769], ["C", "2i", 0.1658, 0.6732, 0.1276], ["C", "2i", 0.189, 0.185, 0.3099], ["C", "2i", 0.2008, 0.8879, 0.0016], ["C", "2i", 0.2286, 0.2061, 0.749], ["C", "2i", 0.2434, 0.4054, 0.1949], ["C", "2i", 0.2846, 0.2749, 0.2315], ["C", "2i", 0.2919, 0.6263, 0.0799], ["C", "2i", 0.2866, 0.441, 0.6375], ["C", "2i", 0.3198, 0.3045, 0.673], ["C", "2i", 0.3243, 0.8377, 0.9541], ["C", "2i", 0.3729, 0.7092, 0.9927], ["H", "2i", 0.0188, 0.8534, 0.5878], ["H", "2i", 0.1632, 0.9859, 0.9681], ["H", "2i", 0.2242, 0.0854, 0.3425], ["H", "2i", 0.2603, 0.1013, 0.772], ["H", "2i", 0.3595, 0.5156, 0.5787], ["H", "2i", 0.3896, 0.2425, 0.2043], ["H", "2i", 0.3823, 0.898, 0.8807], ["H", "2i", 0.4203, 0.2715, 0.6379], ["H", "2i", 0.4673, 0.6709, 0.9533], ["O", "2i", 0.0083, 0.1573, 0.8689], ["O", "2i", 0.1132, 0.608, 0.643], ["O", "2i", 0.2345, 0.9263, 0.4792], ["O", "2i", 0.329, 0.4945, 0.1141], ["O", "2i", 0.4105, 0.7516, 0.4824], ["O", "2i", 0.4735, 0.9661, 0.6892], ["S", "2i", 0.4052, 0.9114, 0.5376]], "relaxed_in": "r²SCAN+rVV10", "before_relaxation": {"source": "a measured one from the Crystallography Open Database", "space_group": "P-1", "cell": {"a": 8.63, "b": 8.968, "c": 9.876, "alpha": 97.91, "beta": 102.37, "gamma": 108.61}, "sites": [["C", "2i", 0.0084, 0.349, 0.3185], ["C", "2i", 0.0433, 0.2168, 0.3536], ["C", "2i", 0.0619, 0.3849, 0.751], ["C", "2i", 0.0695, 0.5792, 0.2102], ["C", "2i", 0.1, 0.252, 0.7882], ["C", "2i", 0.1052, 0.4451, 0.2435], ["C", "2i", 0.1188, 0.8021, 0.0921], ["C", "2i", 0.1586, 0.484, 0.6773], ["C", "2i", 0.162, 0.6727, 0.1316], ["C", "2i", 0.1775, 0.1863, 0.314], ["C", "2i", 0.2001, 0.8871, 0.0051], ["C", "2i", 0.229, 0.2151, 0.7486], ["C", "2i", 0.2356, 0.4075, 0.2008], ["C", "2i", 0.2746, 0.278, 0.2376], ["C", "2i", 0.2873, 0.6296, 0.0853], ["C", "2i", 0.2906, 0.4511, 0.6399], ["C", "2i", 0.3218, 0.3155, 0.6748], ["C", "2i", 0.3226, 0.8403, 0.9588], ["C", "2i", 0.3691, 0.7131, 0.9977], ["H", "2i", 0.0206, 0.8492, 0.5981], ["H", "2i", 0.1737, 0.9734, 0.9781], ["H", "2i", 0.2042, 0.0997, 0.34], ["H", "2i", 0.2538, 0.1261, 0.7703], ["H", "2i", 0.3571, 0.5167, 0.5929], ["H", "2i", 0.3625, 0.2527, 0.2123], ["H", "2i", 0.3761, 0.8964, 0.8991], ["H", "2i", 0.4089, 0.2908, 0.6475], ["H", "2i", 0.4524, 0.6857, 0.9658], ["O", "2i", 0.0088, 0.1605, 0.8662], ["O", "2i", 0.1203, 0.6139, 0.6418], ["O", "2i", 0.2466, 0.9247, 0.4744], ["O", "2i", 0.324, 0.4988, 0.1208], ["O", "2i", 0.4196, 0.7581, 0.4801], ["O", "2i", 0.4663, 0.9622, 0.6897], ["S", "2i", 0.409, 0.9119, 0.536]]}}, "measured": ["Measured at 120 K: a = 8.630 Å, b = 8.968 Å, c = 9.876 Å, α = 97.91°, β = 102.37° and γ = 108.61° (Krebs et al., Acta Crystallographica, Section B: Structural Science, 1999; COD 2003085). The relaxed volume is 3.1% smaller. In the measured cell, the relaxed fractional coordinates put every atom but H within 0.13 Å of its measured place, and every H within 0.30 Å. A measured place of H is often rough, above all where it was found with X-rays, which hardly see H and put it too near the atom that it is bonded to."], "notes_on_the_results": {"notes": ["DFT reaches this structure both by itself and after a learned potential has taken the relaxation's first steps. No distortion of lower symmetry was looked for, except any that an order of spins or orbitals brings, so the crystal may be unstable against one.", "The strongest bonds, judged by their lengths, form separate C₁₉H₉O₃ and S₂O₆ groups, and the shortest contact between those is H–O at 2.10 Å. Between atoms other than H it is C–O at 3.00 Å.", "No moments survive from a start with parallel spins.", "The band gap is indirect, from a point near k = (−0.45, 0.28, 0.42) to the zone-boundary point k = (0, 0.5, −0.5). The least direct gap lies at the zone-boundary point k = (0, 0.5, −0.5). Here k is in the reciprocal axes of the conventional cell.", "In our tests on crystals of molecules, so narrow a gap in r²SCAN+rVV10 was typically 25 to 40% narrower than HSE06's, which may itself be too narrow."]}, "run_times": {"relaxation_and_ground_state": ["The learned potential PET-MAD, first guess at the structure, which DFT may not use (70 atoms): 31 s on 4 vCPUs (Intel Xeon).", "r²SCAN+rVV10 single point, 2 runs (70 atoms, 18 k-points, spin-polarised): 16 s each on 16 vCPUs (AMD EPYC).", "r²SCAN+rVV10 relaxation, 5 runs (70 atoms): from 11 s (18 k-points, 2 steps) to 45 s (72 k-points, 2 steps) on 16 vCPUs, summing to 2.1 min.", "r²SCAN+rVV10 single point with band energies, 3 runs (70 atoms, 18 k-points): from 11 s (bands at 15 k-points) to 21 s (bands at 97 k-points) on 16 vCPUs (AMD EPYC), summing to 48 s.", "Together these used 58 vCPU-minutes."]}}